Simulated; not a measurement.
{"formula": "ZrNiCuGa", "space_group": "F-43m", "property": "optical response and colour of a metal", "method": {"name": "r²SCAN", "program": "dft", "known_error": "In our tests on 21 metals, its reflectance near 633 nm missed the measured one by 4 percentage points in the median, but by 19 to 28 in copper, TiN and AuAl₂, and in an earlier test by 38 in VN."}, "notes": ["The spectrum is that of independent particles, without local fields or spin–orbit coupling. The free electrons' damping isn't calculated, but taken as 0.1 eV. The transitions between bands are smeared by 0.1 eV, and their lifetimes, which would smooth peaks and dips, are left out.", "A reflectance is a flat surface's at normal incidence, and the colour is that of its mirror reflection in daylight. They and ε are means over polarisations. The film is free-standing and has that mean ε, and the sunlight is AM1.5G. The sphere is far smaller than the wavelength, and a value for a range is a mean over photon energy. The dip is the lowest clear local minimum from 390 to 750 nm, and its place is only rough.", "r²SCAN puts the filled d bands of Cu too high, so any transitions from them begin too low, in a true metal by some tenths of an eV.", "The lowest plasmon is taken as the first energy at which ε₁ rises through zero with an ε₂ under 2, or under 5 if that zero is sharp. The strongest peak of energy loss can lie far higher. Over 8 eV ε₁ often grazes zero, so the plasmon can be many eV wide, and another zero could have counted. Its energy hasn't been tested against measurement."], "values": {"unscreened_plasma_energy_of_free_electrons_eV": 3.45, "lowest_plasmon_eV": 15.31, "interband_onset_eV": 0.48, "reflectance_percent": {"450 nm": 44, "550 nm": 41, "633 nm": 48, "650 nm": 49}, "permittivity_at_633_nm": {"ε1": 2.5, "ε2": 16}, "dip_in_reflectance": {"wavelength_nm": 520, "reflectance_percent": 40}, "interband_ε2": {"0.5 eV": 2.1, "0.75 eV": 43, "1 eV": 40, "1.25 eV": 28, "1.5 eV": 22, "2 eV": 15, "3 eV": 18, "5 eV": 14}, "colour_CIELAB": {"L*": 71, "a*": 6, "b*": -3, "C*": 7}, "sunlight_absorbed_by_an_opaque_piece_percent": 49, "daylight_through_a_10_nm_film_percent": 32, "absorption_of_a_small_sphere_in_water_um2_per_um3": {"400 to 700 nm": 12, "700 to 1350 nm": 5.4}, "mean_interband_ε2_from_800_to_2500_nm": 30}, "structure": {"cell": {"a": 6.116}, "sites": [["Zr", "4a", 0, 0, 0], ["Ni", "4c", 0.25, 0.25, 0.25], ["Cu", "4d", 0.75, 0.75, 0.75], ["Ga", "4b", 0.5, 0.5, 0.5]], "relaxed_in": "r²SCAN", "starting_structure": "a calculated one from the Open Quantum Materials Database"}, "ground_state": {"method": "r²SCAN", "program": "dft", "energy_above_hull_meV_per_atom": 64, "magnetic_order": "none"}, "notes_on_the_results": {"notes": ["The mean ε₁ first rises through zero at 0.48 eV, but with an ε₂ of 12 that is too damped to count as a plasmon. The lowest zero that is sharp, or has little loss, is the plasmon at 15.31 eV.", "Up to 8 eV, the mean ε₂ of the transitions between bands has local peaks of 47 at 0.9 eV, 18 at 3.0 eV and 21 at 4.4 eV. It first reaches 1 at 0.48 eV. A clear window, in which it stays under 1 just above the plasmon, is looked for only where the plasmon lies under 5 eV.", "Between 0.5 and 5 eV, a small sphere of it in water absorbs with its most prominent peak at 3.92 eV, where its cross-section for each volume is 26 μm² per μm³ and ε is 2.8 + 13i. By 5 eV that cross-section has risen further, to 37. The sphere's plasmon needs ε₁ near −3.5 and a small ε₂."]}, "run_times": {"this_property": ["r²SCAN single point with independent-particle optics (4 atoms, 1,024 k-points, 61 bands, k·p interpolation between the k-points): 16 s on 4 vCPUs (AMD EPYC)."]}}